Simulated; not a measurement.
{"formula": "Fe2ZrSi", "space_group": "Fm-3m", "property": "spin–orbit splittings at the band edges", "method": {"name": "r²SCAN with spin–orbit coupling", "program": "dft", "known_error": "In our tests on 11 semiconductors with no atom heavier than tellurium, r²SCAN's split-off energies were typically 5% under the measured ones (in Carrier and Wei, arXiv:cond-mat/0403409), while its gaps are usually too narrow, and its spin splittings have had only one test against measurement (Sakano et al., arXiv:1205.3005)."}, "notes": ["The bands, and so the gap, were made self-consistent with spin–orbit coupling, with no atom moved.", "The crystal has an inversion, which with time reversal keeps every level twofold, so no band's spins are split.", "The remaining notes are on the crystal's structure and ground state.", "r²SCAN puts the magnetic metals Cr, Fe and Co too low in energy beside many of their compounds, so one that has been made can seem unstable, most of all where that element is among its competing phases.", "In an intermetallic compound, boride, carbide or silicide of a transition metal, the gap in r²SCAN can be too wide as well as too narrow."], "structure": {"cell": {"a": 5.891}, "sites": [["Fe", "8c", 0.25, 0.25, 0.25], ["Zr", "4a", 0, 0, 0], ["Si", "4b", 0.5, 0.5, 0.5]], "relaxed_in": "r²SCAN", "starting_structure": "a calculated one from the Open Quantum Materials Database"}, "values": {"r²SCAN_gap_without_the_coupling_eV": 0.78, "r²SCAN_gap_with_the_coupling_eV": 0.75, "valence_top_at": "Γ", "conduction_bottom_at": "X", "valence_split_off_energy_eV": 0.035, "valence_spin_splitting_meV": 0, "valence_spin_splitting_coefficient_α_eV_Å": 0, "conduction_spin_splitting_meV": 0, "conduction_spin_splitting_coefficient_α_eV_Å": 0}, "ground_state": {"method": "r²SCAN", "program": "dft", "energy_above_hull_meV_per_atom": 257, "magnetic_order": "none"}, "notes_on_the_results": {"notes": ["Without the coupling, the valence edge at Γ is a threefold level. With it, the edge there is twofold, counting spins, and a fourfold level lies 35 meV lower, which is the split-off energy. The coupling has the reverse of its sign in p orbitals, so papers often give this energy a minus sign.", "Without the coupling, the conduction edge isn't a threefold level that lies clear of the other bands, so it gets no split-off energy."]}, "run_times": {"this_property": ["r²SCAN+SOC single point with band energies (4 atoms, 7×7×7 k-mesh, with a search for the band edges over many further k-points): 12 s on 4 vCPUs (Intel Xeon)."]}}